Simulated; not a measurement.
{"formula": "Y8Sn3Te4Se", "space_group": "R-3m", "property": "optical response and colour of a metal", "method": {"name": "r²SCAN+rVV10", "program": "dft", "known_error": "In our tests on 21 metals, its reflectance near 633 nm missed the measured one by 4 percentage points in the median, but by 19 to 28 in copper, TiN and AuAl₂, and in an earlier test by 38 in VN."}, "notes": ["The spectrum is that of independent particles, without local fields or spin–orbit coupling. The free electrons' damping isn't calculated, but taken as 0.1 eV. The transitions between bands are smeared by 0.1 eV, and their lifetimes, which would smooth peaks and dips, are left out.", "A reflectance is a flat surface's at normal incidence, and the colour is that of its mirror reflection in daylight. They and ε are means over polarisations. The film is free-standing and has that mean ε, and the sunlight is AM1.5G. The sphere is far smaller than the wavelength, and a value for a range is a mean over photon energy.", "The lowest plasmon is taken as the first energy at which ε₁ rises through zero with an ε₂ under 2, or under 5 if that zero is sharp. The strongest peak of energy loss can lie far higher. Over 8 eV ε₁ often grazes zero, so the plasmon can be many eV wide, and another zero could have counted. Its energy hasn't been tested against measurement."], "structure": {"cell": {"a": 8.666, "c": 21.366}, "sites": [["Y", "6c", 0, 0, 0.2456], ["Y", "18h", 0.1665, 0.8335, 0.5774], ["Sn", "9d", 0.5, 0, 0.5], ["Te", "3a", 0, 0, 0], ["Te", "9e", 0.5, 0, 0], ["Se", "3b", 0, 0, 0.5]], "relaxed_in": "r²SCAN+rVV10", "starting_structure": "a calculated one from the Alexandria database"}, "values": {"unscreened_plasma_energy_of_free_electrons_eV": 3.31, "least_unscreened_plasma_energy_over_polarisations_eV": 3.25, "polarisation_of_plasmon_and_onset": "none, as they are those of the mean ε", "lowest_plasmon_eV": 15.07, "interband_onset_eV": null, "reflectance_percent": {"450 nm": 33, "550 nm": 36, "633 nm": 36, "650 nm": 36}, "permittivity_at_633_nm": {"ε1": 5.7, "ε2": 9.8}, "interband_ε2": {"0.5 eV": 4.8, "0.75 eV": 4.6, "1 eV": 6.8, "1.25 eV": 8.8, "1.5 eV": 9.9, "2 eV": 9.5, "3 eV": 7.9, "5 eV": 8.2}, "colour_CIELAB": {"L*": 67, "a*": -3, "b*": 3, "C*": 4}, "sunlight_absorbed_by_an_opaque_piece_percent": 62, "daylight_through_a_10_nm_film_percent": 40, "width_of_hyperbolic_range_eV": 0.0, "absorption_of_a_small_sphere_in_water_um2_per_um3": {"400 to 700 nm": 16, "700 to 1350 nm": 7.3}, "mean_interband_ε2_from_800_to_2500_nm": 6.9}, "ground_state": {"method": "r²SCAN+rVV10", "program": "dft", "energy_above_hull_meV_per_atom": 7, "magnetic_order": "none"}, "notes_on_the_results": {"notes": ["The mean ε₁ first rises through zero at 0.84 eV, but with an ε₂ of 8.0 that is too damped to count as a plasmon. The lowest zero that is sharp, or has little loss, is the plasmon at 15.07 eV.", "Up to 8 eV, the mean ε₂ of the transitions between bands has a local peak of 11 at 1.7 eV. It is already over 1 at 0.3 eV, the lowest energy that is looked at, so no onset is given. A clear window, in which it stays under 1 just above the plasmon, is looked for only where the plasmon lies under 5 eV.", "Between 0.5 and 5 eV, a small sphere of it in water absorbs with its most prominent peak at 0.76 eV, where its cross-section for each volume is 12 μm² per μm³ and ε is −3.7 + 4.3i for the polarisation that absorbs most. By 5 eV that cross-section has risen further, to 47. The sphere's plasmon needs ε₁ near −3.5 and a small ε₂.", "From 5.80 eV to 5.99 eV, ε₁ is negative for one polarisation and positive for another. But to count as hyperbolic it has to be larger in size than ε₂ in both, and no such range is 0.05 eV wide. Within that stretch it comes nearest at 5.89 eV, where ε is −0.20 + 7.3i across c and 0.21 + 7.6i along c."]}, "run_times": {"this_property": ["r²SCAN+rVV10 single point with independent-particle optics (16 atoms, 5×5×5 k-mesh, 273 bands, k·p interpolation between the k-points): 72 s on 16 vCPUs (AMD EPYC)."]}}